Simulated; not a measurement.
{"formula": "Ni14RuGa", "space_group": "Amm2", "property": "Mössbauer parameters", "of": {"nucleus": "99Ru"}, "method": {"name": "r²SCAN", "program": "dft", "known_error": "In our tests its isomer shifts missed 11 measured ones by 0.06 mm/s on average, of a range of 1.9."}, "notes": ["The parameters are for atoms at rest. Velocities are for the γ ray of 89.4 keV. The coupling is eQVzz, for the excited level's tabulated quadrupole moment Q of +231 mb (Stone, IAEA, INDC(NDS)-0833, 2021).", "The hyperfine field rests on the calculated magnetic order, leaves out its orbital and dipolar parts, which can be as large, and isn't given as a value. In our tests on two oxides, with parallel spins, it was 0.9 and 2.9 times the measured one.", "The isomer shift is against Ru metal, from the density at the nucleus by a straight line that is fitted to the measured shifts of 11 sites. Four of those are complex ions, which we calculated in salts of our own choice. We haven't compared this nucleus's calculated couplings with measured ones.", "The gradients are those of the magnetic state, whose order, uneven filling of the orbitals or slight distortion can give a site a gradient or an asymmetry that the structure's symmetry forbids.", "The remaining notes are on the crystal's structure and ground state.", "r²SCAN can give a metal moments that are too large, or that the real one lacks, and can choose the wrong order."], "caution": "The crystal's structure or ground state is in some doubt; see the notes after the results.", "values": {"sites": {"Ru": {"isomer_shift_mm_per_s": -0.08, "quadrupole_coupling_mm_per_s": -0.16, "Vzz_1e21_V_per_m2": -2.05, "asymmetry": 0.41, "Vzz_axis": "along b (towards a neighbouring Ga)", "contact_hyperfine_field_T": null}}}, "structure": {"cell": {"a": 8.137, "b": 4.982, "c": 8.649}, "sites": [["Ni", "2a", 0, 0, 0], ["Ni", "2a", 0, 0, 0.4994], ["Ni", "4c", 0.2463, 0, 0.1659], ["Ni", "4c", 0.2476, 0, 0.6666], ["Ni", "4d", 0, 0.2498, 0.7484], ["Ni", "4e", 0.5, 0.2476, 0.0814], ["Ni", "8f", 0.2453, 0.2503, 0.4173], ["Ru", "2b", 0.5, 0, 0.3311], ["Ga", "2b", 0.5, 0, 0.8314]], "relaxed_in": "r²SCAN", "starting_structure": "a calculated one from the Alexandria database"}, "ground_state": {"method": "r²SCAN", "program": "dft", "energy_above_hull_meV_per_atom": 65, "magnetic_order": "ferromagnetic"}, "notes_on_the_results": {"notes": ["At Ru the calculation gives a contact hyperfine field of −30.8 T, counted as positive along the crystal's net spin moment.", "By Löwdin's projections, Ru's d orbitals hold 7.51 electrons, and dxy + dx²−y² − (dxz + dyz)/2 − dz² is −0.04, with z along the axis of Vzz. These counts move charge from anions to cations, so they compare only between sites with like neighbours, and to about 0.03 electron. A positive imbalance makes Vzz more positive, but uneven p orbitals, which aren't counted, often outweigh it.", "The remaining notes are on the crystal's structure and ground state.", "The ground state leaves out spin–orbit coupling, which is strong on Ru, and can change or remove the moments, and with them the order and any gap."]}, "run_times": {"this_property": ["r²SCAN single point with electric field gradients, 2 runs (16 atoms, spin-polarised): 4.5 min (480 k-points) and 6.4 min (1,024 k-points) on 16 vCPUs (Intel Xeon).", "r²SCAN single point (16 atoms, 1,296 k-points, spin-polarised): 13 min on 16 vCPUs (Intel Xeon).", "Together these used 6.4 vCPU-hours."]}}